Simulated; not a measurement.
{"formula": "Ce5Mn2B6", "space_group": "R-3m", "property": "relaxed structure and formation energy", "method": {"name": "r²SCAN", "program": "dft", "known_error": "On magnetic metals in our tests, it missed measured formation enthalpies by 0.08 eV per atom and volumes by 2% on average. Its competing phases and elements may have used any of our builds. Put on one zero, their energies agreed within 0.13 meV per atom in nine of ten, but about one magnetic run in fifty ended in another state."}, "notes": ["A learned potential took the relaxation's first steps, and DFT finished it. No distortion of lower symmetry was looked for, except any that an order of spins or orbitals brings, so the crystal may be unstable against one.", "The hull is built from a list of measured and predicted phases of these elements, in the same method. Most of those were relaxed by a learned potential and then loosely by DFT, which in a few left the potential's cell as it was.", "In our tests the cohesive energies of 22 transition metals missed by 0.4 eV per atom on average, and a compound carries its elements' errors in proportion.", "The states at the Fermi level are averaged over about 0.1 eV.", "A label such as Ce1 counts that element's sites, in the structure's order.", "Our list of phases has no other structure of this formula, so none was compared.", "r²SCAN leaves the 4f electron of trivalent Ce at the Fermi level, which can make an insulator a metal. A partly filled 4f shell has several states in r²SCAN, and a calculation can end in one that is up to 0.1 eV per atom above the lowest.", "r²SCAN can give a metal moments that are too large, or that the real one lacks, and can choose the wrong order.", "The moment on Ce is the spin alone, without the orbital moment, which opposes the spin and is usually larger."], "values": {"formation_energy_eV_per_atom": -0.437, "energy_above_hull_meV_per_atom": 0, "cohesive_energy_eV_per_atom": 5.32, "band_gap_eV": 0.0, "states_at_fermi_level_per_eV_per_atom": 0.82, "unenhanced_sommerfeld_coefficient_mJ_per_K2_per_mol_of_atoms": 1.92, "density_g_per_cm3": 7.0, "volume_Å3_per_atom": 15.97, "magnetic_order": "antiferromagnetic", "kind_of_order_is_decided_in_this_method": true, "net_moment_μB_per_formula_unit": 0.0, "dimensions_of_bonding": 3, "is_polar": false, "nearest_neighbours_Å": {"B–B": 1.78, "Mn–B": 2.2, "Ce–B": 2.76, "Ce–Mn": 2.91}, "neighbours": {"Ce1": "2 Mn at 2.91 Å (180° apart) and 12 Ce at 3.72 Å", "Ce2": "6 B at 2.76 Å, 6 Ce (3 at 3.08 and 3 at 3.72 Å) and 4 Mn (3 at 3.19 and 1 at 3.40 Å)", "Ce3": "6 B at 2.76 Å, 6 Ce (3 at 3.08 and 3 at 3.72 Å) and 3 Mn at 3.19 Å", "Mn": "6 B at 2.20 Å and 8 Ce (1 at 2.91, 6 at 3.19 and 1 at 3.40 Å)", "B": "3 B at 1.78 Å, 2 Mn at 2.20 Å and 4 Ce at 2.76 Å"}, "lowest_mixture_of_other_formulas": [{"formula": "CeMn2B6", "space_group": "Immm", "share_of_atoms": 0.692, "formation_energy_eV_per_atom": -0.591, "structure_is_by_analogy": true}, {"formula": "Ce", "share_of_atoms": 0.308}], "energy_above_that_mixture_meV_per_atom": -28}, "structure": {"cell": {"a": 5.343, "c": 25.198}, "sites": [["Ce", "3a", 0, 0, 0], ["Ce", "6c", 0, 0, 0.2505], ["Ce", "6c", 0, 0, 0.4162], ["Mn", "6c", 0, 0, 0.1156], ["B", "18g", 0.3331, 0, 0.5]], "relaxed_in": "r²SCAN", "before_relaxation": {"source": "a calculated one, made by putting other elements into a structure from the Materials Project or the Crystallography Open Database and relaxing it with the learned potential PET-OMat", "space_group": "R-3m", "cell": {"a": 5.347, "c": 22.775}, "sites": [["Ce", "3a", 0, 0, 0], ["Ce", "6c", 0, 0, 0.2549], ["Ce", "6c", 0, 0, 0.412], ["Mn", "6c", 0, 0, 0.111], ["B", "18g", 0.3327, 0, 0.5]]}}, "notes_on_the_results": {"notes": ["The formation energy is relative to fcc Ce, antiferromagnetic δ-Mn (lower in r²SCAN than its usual form) and α-rhombohedral B."]}, "run_times": {"relaxation_and_ground_state": ["The learned potential PET-OMat, first guess at the structure, which DFT may not use (13 atoms): 10 s on 4 vCPUs (AMD EPYC).", "r²SCAN single point, 28 runs (13 atoms, spin-polarised): from 51 s (49 k-points) to 11 min (196 k-points, light settings) on 4 vCPUs (Intel Xeon), summing to 2.5 h.", "r²SCAN single point, 18 runs (spin-polarised): from 55 s (26 atoms, 98 k-points, light settings) to 9.2 min (26 atoms, 100 k-points, light settings) on 16 vCPUs, summing to 50 min.", "r²SCAN relaxation, 4 runs (spin-polarised): from 54 s (13 atoms, 196 k-points, 2 steps) to 20 min (26 atoms, 256 k-points, 6 steps) on 16 vCPUs (Intel Xeon), summing to 30 min.", "r²SCAN single point, 20 runs (13 atoms, 196 k-points, light settings): from 20 s to 66 s (spin-polarised) on 4 vCPUs (Intel Xeon), summing to 18 min.", "r²SCAN single point, 7 runs (spin-polarised): from 17 s (26 atoms, 98 k-points, light settings) to 67 s (26 atoms, 100 k-points, light settings) on 16 vCPUs (Intel Xeon), summing to 4.6 min.", "r²SCAN relaxation (13 atoms, 196 k-points, spin-polarised, 6 steps): 66 s on 16 vCPUs (Intel Xeon).", "r²SCAN single point with band energies (26 atoms, 256 k-points, bands at 88 k-points, spin-polarised): 16 min on 16 vCPUs (Intel Xeon).", "Together these used 38 vCPU-hours."]}}